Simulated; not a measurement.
{"formula": "ScRhCuSn", "space_group": "F-43m", "property": "optical response and colour of a metal", "method": {"name": "r²SCAN", "program": "dft", "known_error": "In our tests on 21 metals, its reflectance near 633 nm missed the measured one by 4 percentage points in the median, but by 19 to 28 in copper, TiN and AuAl₂, and in an earlier test by 38 in VN."}, "notes": ["The spectrum is that of independent particles, without local fields or spin–orbit coupling. The free electrons' damping isn't calculated, but taken as 0.1 eV. The transitions between bands are smeared by 0.1 eV, and their lifetimes, which would smooth peaks and dips, are left out.", "A reflectance is a flat surface's at normal incidence, and the colour is that of its mirror reflection in daylight. They and ε are means over polarisations. The film is free-standing and has that mean ε, and the sunlight is AM1.5G. The sphere is far smaller than the wavelength, and a value for a range is a mean over photon energy. The dip is the lowest clear local minimum from 390 to 750 nm, and its place is only rough.", "r²SCAN puts the filled d bands of Cu too high, so any transitions from them begin too low, in a true metal by some tenths of an eV.", "The lowest plasmon is taken as the first energy at which ε₁ rises through zero with an ε₂ under 2, or under 5 if that zero is sharp. The strongest peak of energy loss can lie far higher. Over 8 eV ε₁ often grazes zero, so the plasmon can be many eV wide, and another zero could have counted. Its energy hasn't been tested against measurement."], "structure": {"cell": {"a": 6.4}, "sites": [["Sc", "4a", 0, 0, 0], ["Rh", "4c", 0.25, 0.25, 0.25], ["Cu", "4d", 0.75, 0.75, 0.75], ["Sn", "4b", 0.5, 0.5, 0.5]], "relaxed_in": "r²SCAN", "starting_structure": "a calculated one from the Open Quantum Materials Database"}, "values": {"unscreened_plasma_energy_of_free_electrons_eV": 4.46, "lowest_plasmon_eV": 13.97, "interband_onset_eV": null, "reflectance_percent": {"450 nm": 43, "550 nm": 39, "633 nm": 54, "650 nm": 55}, "permittivity_at_633_nm": {"ε1": -2.9, "ε2": 15}, "dip_in_reflectance": {"wavelength_nm": 400, "reflectance_percent": 36}, "interband_ε2": {"0.5 eV": 44, "0.75 eV": 24, "1 eV": 12, "1.25 eV": 7.4, "1.5 eV": 23, "2 eV": 14, "3 eV": 11, "5 eV": 10}, "plasmonic_quality_−ε1/ε2_at_633_nm": 0.19, "colour_CIELAB": {"L*": 71, "a*": 8, "b*": 1, "C*": 8}, "sunlight_absorbed_by_an_opaque_piece_percent": 48, "daylight_through_a_10_nm_film_percent": 35, "absorption_of_a_small_sphere_in_water_um2_per_um3": {"400 to 700 nm": 16, "700 to 1350 nm": 6.6}, "mean_interband_ε2_from_800_to_2500_nm": 19}, "ground_state": {"method": "r²SCAN", "program": "dft", "energy_above_hull_meV_per_atom": 103, "magnetic_order": "none"}, "notes_on_the_results": {"notes": ["The mean ε₁ first rises through zero at 1.20 eV, but with an ε₂ of 9.0 that is too damped to count as a plasmon. The lowest zero that is sharp, or has little loss, is the plasmon at 13.97 eV.", "Up to 8 eV, the mean ε₂ of the transitions between bands has local peaks of 30 at 1.6 eV, 14 at 2.6 eV and 15 at 4.6 eV. It is already over 1 at 0.3 eV, the lowest energy that is looked at, so no onset is given. A clear window, in which it stays under 1 just above the plasmon, is looked for only where the plasmon lies under 5 eV.", "Between 0.5 and 5 eV, a small sphere of it in water absorbs with its most prominent peak at 1.17 eV, where its cross-section for each volume is 13 μm² per μm³ and ε is −1.6 + 9.4i. By 5 eV that cross-section has risen further, to 53. The sphere's plasmon needs ε₁ near −3.5 and a small ε₂."]}, "run_times": {"this_property": ["r²SCAN single point with independent-particle optics (4 atoms, 1,024 k-points, 62 bands, k·p interpolation between the k-points): 29 s on 4 vCPUs (AMD EPYC)."]}}